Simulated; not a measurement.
{"formula": "In2Sn", "space_group": "R-3m", "property": "Bader charges", "method": {"name": "r²SCAN, with Bader's analysis of the density", "program": "our DFT code", "known_error": "In our tests on over 100 crystals, our DFT code's and VASP's mean charges of an element differed by 0.01 e in the median, and by about 0.3 e at most, in perchlorates, where our DFT code's match a calculation with all the electrons."}, "notes": ["A Bader charge is not an oxidation state: in a salt it's usually smaller, and in an alloy it also counts how the atoms share the space.", "Our own script averages the atoms' charges, and gives any maximum of the density on a bond between two like atoms of a non-metal or metalloid to those atoms.", "Electrons between the atoms, as in an electride, count as an atom's unless the density has a maximum there.", "The values leave out spin–orbit coupling.", "The remaining notes are on the crystal's structure and ground state.", "r²SCAN puts grey tin, the reference for Sn, about 0.1 eV per atom too far below white tin, the metal (against the real difference in Mehl et al., arXiv:2010.07168). So a metal's formation energy can be about 0.1 eV too high for each Sn atom, as our fit to measured intermetallics also finds, with a wide scatter. That changes its energy above the hull only where elemental Sn is a competing phase."], "values": {"mean_charges_e": {"In": 0.12, "Sn": -0.24}, "mean_basin_volumes_Å3": {"In": 25.9, "Sn": 29.5}}, "structure": {"cell": {"a": 5.542, "c": 9.165}, "sites": [["In", "6c", 0, 0, 0.3271], ["Sn", "3a", 0, 0, 0]], "relaxed_in": "r²SCAN", "starting_structure": "a calculated one from the Alexandria database"}, "ground_state": {"method": "r²SCAN", "program": "our DFT code", "energy_above_hull_meV_per_atom": 43, "magnetic_order": "none"}, "notes_on_the_results": {"notes": ["The remaining notes are on the crystal's structure and ground state.", "The crystal's relaxation began in space group C2/m with 3 atoms in the primitive cell, and ended within 0.03 Å of the higher symmetry of space group R-3m."]}, "run_times": {"this_property": ["Our DFT code, r²SCAN single point with Bader charges (3 atoms, 2,816 k-points): 16 s on 16 vCPUs (Intel Xeon)."]}}